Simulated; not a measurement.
{"property": "energy of a planar fault", "host": "Pt", "host_structure": "fcc", "fault": "coherent twin boundary on (1 1 1)", "series": ["The coherent twin boundary on (1 1 1) in fcc crystals", "Planar faults in fcc Pt"], "definition": "The energy is the excess over the perfect crystal, for each unit of the fault's area.", "method": "r²SCAN, with plane waves and PAW, in a periodic cell of 16 atoms with no vacuum, and two boundaries in its 36 Å. The stacking defines the structure, so none was searched for. The atoms and the cell relaxed along the normal, keeping the threefold symmetry. The plane waves faded out smoothly about a cutoff of 570 eV, with Gaussian smearing of 0.2 eV, and energies are taken to zero width. It was relaxed on 22×22×2 k-points, and its energy is on 40×40×3. The DFT code's search for lower electronic states ran on each final structure, on the coarser mesh, and included magnetic ones. PBEsol, RPBE and LDA repeated it as single points on r²SCAN's structures, at 330, 330 and 330 eV. The structures were scaled by 0.994 for PBEsol, 1.013 for RPBE and 0.988 for LDA, which brings the pure host to that functional's own volume. There is no spin–orbit coupling, and no vibration or temperature. Neighbours are listed out to 3.40 Å, or to 1.22 times the nearest one's distance if that is more.", "known_errors": "Against measured intrinsic faults in eight fcc metals, three of them from compilations, the median error was 7% (11 mJ/m²) in r²SCAN, 9% in PBEsol and 21% in RPBE. Other stackings weren't checked, nor any hcp metal but Co. Cells half as long again moved 14 faults' energies by 1.2 mJ/m² (0.5%) on average, and at most by 9 (2.5%). A metal's expansion is an estimate, corrected by the finer mesh's stress and a guessed stiffness, and can differ by 0.05 Å from its relaxed structure's.", "fault_energy_mJ_per_m2": {"r2SCAN": 163, "PBEsol": 155, "RPBE": 136, "LDA": 162}, "agreement": "The methods agree on the sign. They span 27, or 18% of their mean size.", "at_the_fault_r2SCAN": {"energy_for_each_cell_of_the_plane_meV": 68.5, "area_of_that_cell_ang2": 6.73, "on_the_coarser_mesh_mJ_per_m2": 162, "expansion_along_the_normal_ang": 0.04, "before_relaxing_mJ_per_m2": 173, "layers_by_cubic_or_hexagonal_stacking": "cccchccccccchccc", "nearest_inequivalent_atoms": [{"element": "Pt", "height_ang": -4.57, "stacking": "cubic", "neighbours_ang": "12 Pt at 2.786", "bader_charge_e": 0.0}, {"element": "Pt", "height_ang": -2.3, "stacking": "cubic", "neighbours_ang": "9 Pt at 2.786, 3 Pt at 2.808", "bader_charge_e": 0.0}, {"element": "Pt", "height_ang": 0.0, "stacking": "hexagonal", "neighbours_ang": "6 Pt at 2.787, 6 Pt at 2.808", "bader_charge_e": -0.01}]}, "perfect_crystal_r2SCAN": {"space_group": "Fm-3m (225)", "unstrained_cell_to_which_the_indices_refer": {"a_ang": 3.942, "b_ang": 3.942, "c_ang": 3.942, "alpha": 90.0, "beta": 90.0, "gamma": 90.0}, "bulk_modulus_at_fixed_shape_and_sites_GPa": 271, "atoms": [{"element": "Pt", "neighbours_ang": "12 Pt at 2.787", "bader_charge_e": 0.0}]}, "structure_r2SCAN": {"space_group": "P6_3/mmc (194)", "cell_ang": [[2.787, 0.0, 0.0], [1.394, 2.414, 0.0], [0.0, 0.0, 36.49]], "atoms_ang": ["Pt 0.000 0.000 -0.037", "Pt 2.787 1.609 2.239", "Pt 1.394 0.805 4.513", "Pt 0.000 0.000 6.784", "Pt 2.787 1.609 9.085", "Pt 0.000 0.000 11.387", "Pt 1.394 0.805 13.658", "Pt 2.787 1.609 15.932", "Pt 0.000 0.000 18.208", "Pt 1.394 0.805 20.484", "Pt 2.787 1.609 22.758", "Pt 0.000 0.000 25.029", "Pt 1.394 0.805 27.330", "Pt 0.000 0.000 29.632", "Pt 2.787 1.609 31.902", "Pt 1.394 0.805 34.176"]}, "run_times": ["r²SCAN relaxation of the perfect crystal, in the DFT code (1 atoms): 16 s on 8 vCPUs (AMD EPYC).", "r²SCAN relaxation of a fault, with single points of it and of the perfect crystal, in the DFT code, in which at least one calculation stopped for want of memory (16 atoms): 1,510 s on 16 vCPUs (Intel Xeon).", "PBEsol search for the perfect crystal's volume, in the DFT code (1 atoms): 5 s on 8 vCPUs (AMD EPYC).", "PBEsol single points on r²SCAN's structures, in the DFT code (16 atoms): 667 s on 16 vCPUs (Intel Xeon).", "RPBE search for the perfect crystal's volume, in the DFT code (1 atoms): 5 s on 8 vCPUs (AMD EPYC).", "RPBE single points on r²SCAN's structures, in the DFT code (16 atoms): 282 s on 16 vCPUs (Intel Xeon 6975P-C).", "LDA search for the perfect crystal's volume, in the DFT code (1 atoms): 4 s on 8 vCPUs (AMD EPYC).", "LDA single points on r²SCAN's structures, in the DFT code (16 atoms): 628 s on 16 vCPUs (Intel Xeon)."]}